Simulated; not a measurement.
{"formula": "CuGe3As4", "space_group": "Pmn2_1", "property": "orbital make-up of the electronic states", "method": {"name": "r²SCAN, with Löwdin's projections of the states", "program": "our DFT code", "known_error": "In our tests on 61 crystals, our DFT code and VASP agreed within 0.05 eV on a centre and 1 point on a share nine times in ten, but another choice of orbitals often changes a share by 10 to 60% of itself, and typically moves a centre by 0.1 eV, or by 0.3 for an early metal's d and 0.7 for a metal's p."}, "notes": ["Our DFT code projects the states on free atoms' orbitals, made orthogonal by Löwdin's method, and our own script averages over energy, so counts and shares are approximate.", "A shell's centre is the mean energy of the middle 80% of its filled states, over all its element's atoms, and its marks are the means around their 10% and 90% points. Its count includes its share of the bonds, so a formally empty shell has one too.", "Energies are from the Fermi level, and states are counted down to −12 eV, or −17 for Ge 4s, Ge 4p, As 4s and As 4p. A shell may have gaps between its marks, so its centre is a mean and needn't be a level. Weight in a distant band can pull a mark far out, and the centre too.", "Densities of states are of both spins, and are converged to about 5%, except beside narrow peaks and in dips. Those at the Fermi level are averaged over about 0.1 eV, so beside a steep edge they take in its tail.", "The rest of the states lies in shells that aren't named, such as most elements' outer s, or in no orbital, as between the atoms. Most metals' empty p shells aren't projected on, so their neighbours' counts and shares take in part of that weight."], "structure": {"cell": {"a": 8.446, "b": 6.628, "c": 6.411}, "sites": [["Cu", "2a", 0, 0.1695, 0], ["Ge", "2a", 0, 0.8197, 0.4972], ["Ge", "4b", 0.2479, 0.3265, 0.4953], ["As", "2a", 0, 0.171, 0.368], ["As", "2a", 0, 0.8312, 0.8828], ["As", "4b", 0.2403, 0.3198, 0.8815]], "relaxed_in": "r²SCAN", "starting_structure": "a calculated one from the Alexandria database"}, "values": {"filled_shells": {"Cu 3d": {"electrons_per_atom": 9.7, "centre_eV": -3.3, "lower_mark_eV": -4.4, "upper_mark_eV": -1.9}, "Ge 4s": {"electrons_per_atom": 1.4, "centre_eV": -9.83, "lower_mark_eV": -13.8, "upper_mark_eV": -4.5}, "Ge 4p": {"electrons_per_atom": 2.4, "centre_eV": null, "lower_mark_eV": null, "upper_mark_eV": -1.9}, "As 4s": {"electrons_per_atom": 1.6, "centre_eV": -11.94, "lower_mark_eV": -13.9, "upper_mark_eV": -5.6}, "As 4p": {"electrons_per_atom": 3.5, "centre_eV": -4.27, "lower_mark_eV": -8.4, "upper_mark_eV": -1.6}}, "states_at_the_fermi_level_per_eV_per_atom": 0.17, "mean_states_per_eV_per_atom_in_ranges_from_the_fermi_level": {"−1.5 to 0 eV": 0.19, "−0.3 to 0 eV": 0.16, "0 to 0.3 eV": 0.26, "0 to 1.5 eV": 0.39}, "shares_at_the_fermi_level_percent": {"As 4p": 38, "Ge 4p": 26, "Ge 4s": 18, "As 4s": 9, "Cu 3d": 3, "the rest": 6}, "states_at_the_fermi_level_per_eV_per_atom_of_its_element": {"Cu 3d": 0.036, "Ge 4s": 0.084, "Ge 4p": 0.12, "As 4s": 0.032, "As 4p": 0.13}}, "ground_state": {"method": "r²SCAN", "program": "our DFT code", "energy_above_hull_meV_per_atom": 74, "magnetic_order": "none"}, "notes_on_the_results": {"notes": ["Part of Ge 4p lies far down, among the s bands, which pull its lower mark down to −12.4 eV, and can pull its centre too, which comes out at −5.26 eV, so neither is given as a value.", "Within 1.5 eV of the Fermi level the density of states, per eV and atom and averaged over about 0.1 eV, is highest (0.61) at the lower end of that range. Within 1.5 eV of the Fermi level it is lowest (0.089) at −0.85 eV."]}, "run_times": {"this_property": ["Our DFT code, r²SCAN single point with density of states (16 atoms, 180 k-points, 800-point k-mesh for the density of states): 2.4 min on 16 vCPUs (Intel Xeon)."]}}